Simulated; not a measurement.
{"formula": "CoCr2O4", "space_group": "Fd-3m", "property": "relaxed structure and ground state", "method": {"name": "rev-vdW-DF2", "program": "VASP 6.6.1", "in_general": "The crystal is relaxed with density functional theory in VASP, a plane-wave PAW code, using rev-vdW-DF2, a nonlocal van der Waals functional, with spin. DFT starts from a learned potential's guess (PET-MAD or PET-OMat) where that lies near the starting structure, and from the starting structure too where the guess goes far. A few collinear magnetic orders are tried wherever a moment survives, and the relaxation keeps the starting symmetry unless such an order lowers it. All this is at 0 K, for perfectly ordered crystals, without zero-point energy, spin–orbit coupling or a Hubbard U. VASP gives the energies, forces and stresses, and our own optimiser moves the atoms and the cell, with the stress corrected for the finite cutoff.", "caveats": ["This functional's exchange is a GGA's, which makes a magnetic insulator's gap far too narrow, or closes it. In our test rev-vdW-DF2 gave NiCl₂ 1.0 eV, where HSE06 gave 4.2."]}, "notes": ["This functional's exchange is a GGA's, which makes a magnetic insulator's gap far too narrow, or closes it. In our test rev-vdW-DF2 gave NiCl₂ 1.0 eV, where HSE06 gave 4.2."], "values": {"volume_Å3_per_atom": 10.17, "density_g_per_cm3": 5.29, "formation_energy_eV_per_atom": -1.779, "band_gap_eV": 0.37, "least_direct_gap_eV": 0.43, "magnetic_order": "ferrimagnetic", "net_spin_moment_μB_per_formula_unit": 0.0, "largest_atomic_spin_moment_μB": 2.29}, "structure": {"origin_choice": 2, "cell": {"a": 8.29}, "sites": [["Co", "8a", 0.125, 0.125, 0.125], ["Cr", "16d", 0.5, 0.5, 0.5], ["O", "32e", 0.2607, 0.2607, 0.2607]], "relaxed_in": "rev-vdW-DF2", "starting_structure": "a measured one from the Crystallography Open Database", "before_relaxation": {"space_group": "Fd-3m", "origin_choice": 2, "cell": {"a": 8.335}, "sites": [["Co", "8a", 0.125, 0.125, 0.125], ["Cr", "16d", 0.5, 0.5, 0.5], ["O", "32e", 0.261, 0.261, 0.261]]}}, "measured": ["Measured at an unlisted temperature: a = 8.335 Å (Polyhedron, 1986; COD 9013147). The relaxed volume is 1.6% smaller. In the measured cell, the relaxed fractional coordinates put every atom within 0.01 Å of its measured place."], "notes_on_the_results": {"notes": ["Relaxed CoCr₂O₄: space group Fd-3m, 14 atoms in the primitive cell, 10.17 Å³ per atom, 5.29 g/cm³", "Neighbours: Co has 4 O at 1.95 Å [CoO₄ tetrahedron]. Cr has 6 O at 1.99 Å [CrO₆ octahedron, angles 85 to 95°]. O has 1 Co at 1.95 Å and 3 Cr at 1.99 Å. The shortest Cr–Cr distance is 2.93 Å, Co–Cr 3.44 Å and Co–Co 3.59 Å.", "Formation energy: −1.779 eV per atom, from ferromagnetic hcp Co (space group P6_3/mmc), antiferromagnetic bcc Cr (space group Im-3m) and O₂ molecules.", "Magnetism: ferrimagnetic, with no net moment. Spins are opposed in half of the Cr–Cr pairs at 2.93 Å and in 3/4 of the Co–Cr pairs at 3.44 Å. The moments within atomic spheres, whose radii are about 0.4 of each atom's shortest bond and so grow with it, are Co 2.20; Cr 2.29 and −2.27; O 0.06 μB.", "This is the lowest state found from 11 collinear starts. On the structure relaxed from parallel spins, rougher runs with fewer k-points give the states these energies in meV per Co or Cr atom, by the share of pairs that are opposed: Co opposed to Cr (none of Cr–Cr at 2.95 Å, all of Co–Cr at 3.46 Å and none of Co–Co at 3.62 Å), −157; this order (half of Cr–Cr at 2.95 Å, 3/4 of Co–Cr at 3.46 Å and none of Co–Co at 3.62 Å), −151; 2/3 of Cr–Cr at 2.95 Å, half of Co–Cr at 3.46 Å and all of Co–Co at 3.62 Å, −130; parallel, 0. With each relaxed and with the full k-points, this state lies 164 meV per Co or Cr atom below parallel spins. The order that is lowest in the list ends 1.5 meV per Co or Cr atom above this one. The list leaves out further states, from −129 up.", "This order strains the crystal by up to 1.6% and shifts atoms by up to 0.01 Å, which is averaged out in the structure above.", "Band gap (rev-vdW-DF2): 0.37 eV, indirect, from a point near k = (0.78, 0.41, 0.11) to X. Both edges belong to the spin of the negative moments. The least direct gap within one spin is 0.43 eV, at X. Here k is in the reciprocal axes of the conventional cell."]}, "run_times": {"this_calculation": ["VASP, rev-vdW-DF2 single point, 17 runs (14 atoms): from 39 s (4×4×4 k-mesh, light settings) to 3.1 min (5×5×5 k-mesh, spin-polarised) on 16 vCPUs, summing to 27 min.", "VASP, rev-vdW-DF2 single point, 2 runs (28 atoms, 32 k-points, spin-polarised, light settings): 2.5 to 3.0 min each on 32 vCPUs (AMD EPYC).", "The learned potential PET-OMat, finite-difference Hessian to precondition DFT's relaxation, 4 runs: from 5 s (14 atoms) to 7 s (28 atoms) on 4 vCPUs (AMD EPYC), summing to 22 s.", "VASP, rev-vdW-DF2 relaxation, 3 runs (14 atoms, 4×4×4 k-mesh, spin-polarised): from 3.7 min to 6.4 min (both of those: 4 steps) on 16 vCPUs, summing to 14 min.", "VASP, rev-vdW-DF2 relaxation (28 atoms, 36 k-points, spin-polarised, 4 steps): 10 min on 32 vCPUs (AMD EPYC).", "VASP, rev-vdW-DF2 single point with band energies (14 atoms, 5×5×5 k-mesh, bands at 144 k-points, spin-polarised): 13 min on 16 vCPUs (AMD EPYC).", "Together these used 23 vCPU-hours."]}}